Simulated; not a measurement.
{"formula": "SrBiMn2O6", "space_group": "I4mm", "property": "magnetocrystalline anisotropy and orbital moments", "method": {"name": "r²SCAN with spin–orbit coupling, by second variation with a local stand-in for r²SCAN's exchange–correlation kernel in the spins' response", "program": "dft", "known_error": "On 20 ferromagnetic metals in our tests, given their measured structures and orders, it had the measured easy direction for 15 and the anisotropy constant within a factor of two for 10, but another order can reverse its sign."}, "notes": ["The finest k-mesh has 2,744 points, with 75 empty bands and a smearing of 0.1 eV.", "An element's sites are numbered as they come in the structure.", "The remaining notes are on the crystal's structure and ground state.", "r²SCAN+U can choose the wrong magnetic order, or give one to a crystal that really has none."], "caution": "The crystal's structure or ground state is in some doubt; see the notes after the results.", "values": {"anisotropy_constant_MJ_per_m3": null}, "structure": {"cell": {"a": 5.478, "c": 7.802}, "sites": [["Sr", "2a", 0, 0, 0], ["Bi", "2a", 0, 0, 0.4554], ["Mn", "4b", 0, 0.5, 0.2566], ["O", "4b", 0, 0.5, 0.0129], ["O", "8c", 0.238, 0.238, 0.2738]], "relaxed_in": "r²SCAN+U (U = 1.7 eV on Mn)", "starting_structure": "a calculated one from the Materials Project"}, "ground_state": {"method": "r²SCAN+U", "program": "dft", "energy_above_hull_meV_per_atom": 18, "magnetic_order": "ferromagnetic"}, "notes_on_the_results": {"notes": ["None of the figures below is given as a value, since it is an oxide or a halide that comes out as a metal, which is often false and then spoils the anisotropy.", "Spin–orbit coupling is added to the collinear state by second variation. In r²SCAN the spin moments within atomic spheres are Mn 2.97, O1 0.03 μB. This calculation leaves out the U, so its moments and gap differ from the ground state's. The net spin moment gives μ₀M = 0.70 T.", "The easy axis comes out as c. Spins at right angles to it, along a, cost 0.0008 meV per magnetic atom more, so K = 0.002 MJ/m³, to within about 0.042 from the k-points and their smearing.", "Orbital moments within atomic spheres, in second variation, with the spins along c and then along a, and positive where parallel to the atom's spin: Bi −0.005 and −0.008; Mn −0.018 and −0.016; O1 −0.001 and 0.002 μB.", "The remaining notes are on the crystal's structure and ground state.", "Another structure of this formula, one from the Materials Project in space group Cm, lies 7 meV per atom below the crystal.", "The crystal comes out as a metal with its U, which suits insulators: a U favours moments, and an order of charges or orbitals that would open a gap can be missed."]}, "run_times": {"this_property": ["r²SCAN single point with force-theorem magnetic anisotropy (10 atoms, 7×7×7 k-mesh, spin-polarised): 42 s on 4 vCPUs (AMD EPYC).", "r²SCAN single point with force-theorem magnetic anisotropy (10 atoms, 7×7×7 k-mesh, 14×14×14 k-mesh for the non-self-consistent bands, spin-polarised): 83 s on 16 vCPUs (AMD EPYC).", "pymatgen, Ewald sums of magnetic dipoles: 1 s on 4 vCPUs (Intel Xeon).", "Together these used 25 vCPU-minutes."]}}